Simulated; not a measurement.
{"series": "interstitial C in a stack of Al₂O₃ on 4H-SiC(0001), by its depth at interface 2, the C face, (000-1), of 4H-SiC under Al₂O₃", "what_changes": "its depth, and with it the local bonds and strain, and the potential of any built-in field, which in a glass is an accident of this small cell", "about": "These values are gathered from the members' own records, and the series may have further members that aren't given here. A pair of members is compared in the methods that have both. The methods disagree on it if two put it in opposite orders, each by more than any stated margin, and it's otherwise too close to tell if one is within that margin. Signs are counted likewise. A percentage is null where the mean size is within the margin. Agreement between methods doesn't show that they're right.", "quantities": [{"quantity": "the formation energy of charge +2, in eV, with atoms exchanged with their elements and the Fermi level at the valence edge of 4H-SiC"}, {"quantity": "the level +2/+1, in eV over the valence edge of 4H-SiC", "methods_and_checks": ["Plane-wave PAW DFT, with waves that fade out about a cutoff of 510 eV and end at 561, the one k-point (¼, ¼, ¼) and 0.01 eV of Gaussian smearing. The meta-GGA r²SCAN and the screened hybrid HSE06 each relaxed all the atoms, at a fixed lattice. Each cell is a periodic stack of 200 to 350 atoms or so, and a charge's images are corrected for in a model of layered dielectrics. Each charge has the lowest form that a search found near that site with the charge kept at the defect. Where a level lies outside the stack's gap, one of its charges is only metastable, and may lie several eV over a form that gives its carrier to the bands. A layer's band edges are calculated apart, in the same functional on a k-mesh, and lined up by the potential at its inner atoms. They are the bulk material's, and lack a thin layer's confinement, though a monolayer's are those of the lone sheet. A crystal's have r²SCAN's shift from spin–orbit coupling, which nothing else has, and a glass's lie in the tails of its bands. Against 10 measured levels of dangling bonds at Si and SiC under SiO₂, HSE06 was 0.58 eV off on average (28% of the gap). That failed our check, as it did no better between like cases than predicting no change. On Si its +1/0 levels were on average 0.31 eV too low (28%), and its 0/−1 levels 0.13 eV too high (12%). On SiC those of a C adatom over a second-layer C, which may not be the measured centre, were 2.01 eV too high (62%). On the hollow site, which was tried afterwards, its +1/0 level was 0.43 eV too low (13%), and its 0/−1 level 0.92 eV too high (28%). Against 46 measured levels of main-group defects in bulk crystals, placed in the middle of such stacks' channels, HSE06 gave a value for 43, and was 0.13 eV off on average (7% of the gap). That missed our marks, but beat predicting no change between like cases. Against 24 measured levels of transition metals placed likewise, HSE06 was 0.18 eV off on average (13% of the gap). That passed our check. Against 9 measured levels in insulators, which are less surely assigned, HSE06 gave a value for 7, and was 0.54 eV off on average (8% of the insulator's calculated gap), mostly too low. That missed our marks, but beat predicting no change between like cases. Against 36 measured valence offsets at insulators, HSE06 was 0.73 eV off on average (36% of their size), mostly too low. That missed our marks, but beat predicting no change between like cases. HSE06's isotropic hyperfine couplings were a median of 22% from 9 measured ones. That missed our marks, but beat predicting no change between like cases. On Al₂O₃ on 4H-SiC(0001): The disorder of so small a cell leaves a built-in field of about 0.9 V/nm in the film, in HSE06, which shifts its levels with depth."], "members": [{"member": "in charge +2, 5.0 Å into the amorphous Al₂O₃ from interface 2, the C face, (000-1), of 4H-SiC under Al₂O₃; in charge +1, 4.8 Å into the amorphous Al₂O₃ from interface 2, the C face, (000-1), of 4H-SiC under Al₂O₃ (started beside O250)", "note": "In HSE06 these two charges are never the lowest together. In HSE06 these atoms have left their sites in the clean stack, by up to 2.0 Å: in charge 0, O227; in charge −1, −2, −3 and −4, O174. The energies and levels of such a charge include that rearrangement. In HSE06's charge 0 and −4 the stack has rebonded well beyond the defect, and an atom over 5 Å away has moved by over 1 Å. Its energy and levels include that rearrangement. In HSE06's charge −4 the added atom has pushed one of the stack's own over 2 Å away. The place given is the added atom's, and the trap may lie several Å from it. A cell of twice the area moves HSE06's energy of charge +2 by +0.27 eV, +1 by +0.19 eV, −1 by -0.16 eV and −2 by -0.16 eV, so the values aren't converged to better than that. ", "HSE06": 1.09, "HISS": 1.42, "TASK": 0.62, "r²SCAN": 0.58}, {"member": "in charge +2, 3.9 Å into the amorphous Al₂O₃ from interface 2, the C face, (000-1), of 4H-SiC under Al₂O₃; in charge +1, 3.8 Å into the amorphous Al₂O₃ from interface 2, the C face, (000-1), of 4H-SiC under Al₂O₃ (started beside O206)", "note": "In HSE06 these two charges are never the lowest together. In HSE06 these atoms have left their sites in the clean stack, by up to 2.2 Å: in charge +2 and +1, Al243; in charge 0, −1 and −2, O220. The energies and levels of such a charge include that rearrangement. In charge +1 and −2 the atoms ended in different forms in HSE06 and r²SCAN, so part of their difference is one of structure. In HSE06's charge +2 and +1 the stack has rebonded well beyond the defect, and an atom over 5 Å away has moved by over 1 Å. Its energy and levels include that rearrangement. In HSE06's charge −2 the added atom has pushed one of the stack's own over 2 Å away. The place given is the added atom's, and the trap may lie several Å from it. A cell of twice the area moves HSE06's energy of charge +1 by +0.42 eV, so the values aren't converged to better than that. "}, {"member": "in charge +2, 0.2 Å into the amorphous Al₂O₃ from interface 2, the C face, (000-1), of 4H-SiC under Al₂O₃; in charge +1, 0.3 Å into the amorphous Al₂O₃ from interface 2, the C face, (000-1), of 4H-SiC under Al₂O₃ (started beside O166)", "note": "In HSE06 these two charges are never the lowest together. In HSE06 these atoms have left their sites in the clean stack, by up to 1.6 Å: in charge 0 and −1, Al263 and O283; in charge −2, −3 and −4, O283. The energies and levels of such a charge include that rearrangement. In HSE06's charge −2, −3 and −4 the stack has rebonded well beyond the defect, and an atom over 5 Å away has moved by over 1 Å. Its energy and levels include that rearrangement. A cell of twice the area moves HSE06's energy of charge −3 by +0.47 eV and −4 by +0.68 eV, so the values aren't converged to better than that.", "HSE06": 0.78, "TASK": 0.51, "r²SCAN": 0.34}, {"member": "in charge +2, 1.1 Å into the 4H-SiC from interface 2, the C face, (000-1), of 4H-SiC under Al₂O₃; in charge +1, 1.0 Å into the 4H-SiC from interface 2, the C face, (000-1), of 4H-SiC under Al₂O₃ (started beside C7)", "note": "In HSE06 these two charges are never the lowest together. In HSE06 these atoms have left their sites in the clean stack, by up to 2.6 Å: in charge 0 and −1, O170; in charge −2, −3 and −4, O170 and O171. The energies and levels of such a charge include that rearrangement. In HSE06's charge +2, +1 and −4 the stack has rebonded well beyond the defect, and an atom over 5 Å away has moved by over 1 Å. Its energy and levels include that rearrangement. In HSE06's charge −4 the added atom has pushed one of the stack's own over 2 Å away. The place given is the added atom's, and the trap may lie several Å from it. A cell of twice the area moves HSE06's energy of charge −2 by -0.18 eV and −4 by -0.22 eV, so the values aren't converged to better than that. In a cell of twice the area, charge −1, −2 and −3 relaxed to other bonds, which is part of its change there.", "HSE06": 1.11, "HISS": 1.37, "TASK": 0.82, "r²SCAN": 0.67}, {"member": "in charge +2, 2.4 Å into the 4H-SiC from interface 2, the C face, (000-1), of 4H-SiC under Al₂O₃; in charge +1, 2.2 Å into the 4H-SiC from interface 2, the C face, (000-1), of 4H-SiC under Al₂O₃ (started beside C38)", "note": "In HSE06 these two charges are never the lowest together. In HSE06 these atoms have left their sites in the clean stack, by up to 2.0 Å: in charge +2 and +1, O170 and Al183; in charge 0, −1 and −2, O170 and O259. The energies and levels of such a charge include that rearrangement. In charge +1 the atoms ended in different forms in HSE06 and r²SCAN, so part of their difference is one of structure. In HSE06's charge +2, +1, 0, −1 and −2 the stack has rebonded well beyond the defect, and an atom over 5 Å away has moved by over 1 Å. Its energy and levels include that rearrangement. In HSE06's charge +2, +1, 0, −1 and −2 the added atom has pushed one of the stack's own over 2 Å away. The place given is the added atom's, and the trap may lie several Å from it. A cell of twice the area moves HSE06's energy of charge +2 by +0.39 eV and +1 by +0.26 eV, so the values aren't converged to better than that. In HSE06's charge 0, −1 and −2 the atoms that have moved or rebonded reach nearly or right across the cell, so that form may need its own periodic images. ", "HSE06": 1.37, "HISS": 1.6, "TASK": 1.09, "r²SCAN": 1.23}, {"member": "in charge +2, 3.7 Å into the 4H-SiC from interface 2, the C face, (000-1), of 4H-SiC under Al₂O₃; in charge +1, 5.4 Å into the 4H-SiC from interface 2, the C face, (000-1), of 4H-SiC under Al₂O₃ (started beside C69)", "note": "In HSE06's charge −2 the added atom has displaced one of the stack's own, which leaves C69 as the interstitial. ", "HSE06": 0.84, "HISS": 1.02, "r²SCAN": 0.49}]}, {"quantity": "the formation energy of charge +1, in eV, with atoms exchanged with their elements and the Fermi level at the valence edge of 4H-SiC"}, {"quantity": "the level +2/0, in eV over the valence edge of 4H-SiC", "methods_and_checks": ["Plane-wave PAW DFT, with waves that fade out about a cutoff of 510 eV and end at 561, the one k-point (¼, ¼, ¼) and 0.01 eV of Gaussian smearing. The meta-GGA r²SCAN and the screened hybrid HSE06 each relaxed all the atoms, at a fixed lattice. Each cell is a periodic stack of 200 to 350 atoms or so, and a charge's images are corrected for in a model of layered dielectrics. Each charge has the lowest form that a search found near that site with the charge kept at the defect. Where a level lies outside the stack's gap, one of its charges is only metastable, and may lie several eV over a form that gives its carrier to the bands. A layer's band edges are calculated apart, in the same functional on a k-mesh, and lined up by the potential at its inner atoms. They are the bulk material's, and lack a thin layer's confinement, though a monolayer's are those of the lone sheet. A crystal's have r²SCAN's shift from spin–orbit coupling, which nothing else has, and a glass's lie in the tails of its bands. Against 10 measured levels of dangling bonds at Si and SiC under SiO₂, HSE06 was 0.58 eV off on average (28% of the gap). That failed our check, as it did no better between like cases than predicting no change. On Si its +1/0 levels were on average 0.31 eV too low (28%), and its 0/−1 levels 0.13 eV too high (12%). On SiC those of a C adatom over a second-layer C, which may not be the measured centre, were 2.01 eV too high (62%). On the hollow site, which was tried afterwards, its +1/0 level was 0.43 eV too low (13%), and its 0/−1 level 0.92 eV too high (28%). Against 46 measured levels of main-group defects in bulk crystals, placed in the middle of such stacks' channels, HSE06 gave a value for 43, and was 0.13 eV off on average (7% of the gap). That missed our marks, but beat predicting no change between like cases. Against 24 measured levels of transition metals placed likewise, HSE06 was 0.18 eV off on average (13% of the gap). That passed our check. Against 9 measured levels in insulators, which are less surely assigned, HSE06 gave a value for 7, and was 0.54 eV off on average (8% of the insulator's calculated gap), mostly too low. That missed our marks, but beat predicting no change between like cases. Against 36 measured valence offsets at insulators, HSE06 was 0.73 eV off on average (36% of their size), mostly too low. That missed our marks, but beat predicting no change between like cases. HSE06's isotropic hyperfine couplings were a median of 22% from 9 measured ones. That missed our marks, but beat predicting no change between like cases. On Al₂O₃ on 4H-SiC(0001): The disorder of so small a cell leaves a built-in field of about 0.9 V/nm in the film, in HSE06, which shifts its levels with depth."], "members": [{"member": "in charge +2, 5.0 Å into the amorphous Al₂O₃ from interface 2, the C face, (000-1), of 4H-SiC under Al₂O₃; in charge 0, 4.0 Å into the amorphous Al₂O₃ from interface 2, the C face, (000-1), of 4H-SiC under Al₂O₃ (started beside O250)", "note": "In HSE06 these atoms have left their sites in the clean stack, by up to 2.0 Å: in charge 0, O227; in charge −1, −2, −3 and −4, O174. The energies and levels of such a charge include that rearrangement. In HSE06's charge 0 and −4 the stack has rebonded well beyond the defect, and an atom over 5 Å away has moved by over 1 Å. Its energy and levels include that rearrangement. In HSE06's charge −4 the added atom has pushed one of the stack's own over 2 Å away. The place given is the added atom's, and the trap may lie several Å from it. A cell of twice the area moves HSE06's energy of charge +2 by +0.27 eV, +1 by +0.19 eV, −1 by -0.16 eV and −2 by -0.16 eV, so the values aren't converged to better than that. ", "HSE06": 0.85, "HISS": 1.18, "TASK": 0.12, "r²SCAN": 0.35}, {"member": "in charge +2, 3.9 Å into the amorphous Al₂O₃ from interface 2, the C face, (000-1), of 4H-SiC under Al₂O₃; in charge 0, 4.4 Å into the amorphous Al₂O₃ from interface 2, the C face, (000-1), of 4H-SiC under Al₂O₃ (started beside O206)", "note": "In HSE06 these atoms have left their sites in the clean stack, by up to 2.2 Å: in charge +2 and +1, Al243; in charge 0, −1 and −2, O220. The energies and levels of such a charge include that rearrangement. In charge +1 and −2 the atoms ended in different forms in HSE06 and r²SCAN, so part of their difference is one of structure. In HSE06's charge +2 and +1 the stack has rebonded well beyond the defect, and an atom over 5 Å away has moved by over 1 Å. Its energy and levels include that rearrangement. In HSE06's charge −2 the added atom has pushed one of the stack's own over 2 Å away. The place given is the added atom's, and the trap may lie several Å from it. A cell of twice the area moves HSE06's energy of charge +1 by +0.42 eV, so the values aren't converged to better than that. ", "HSE06": 1.51, "HISS": 1.83, "TASK": 1.05, "r²SCAN": 1.03}, {"member": "in charge +2, 0.2 Å into the amorphous Al₂O₃ from interface 2, the C face, (000-1), of 4H-SiC under Al₂O₃; in charge 0, 0.6 Å into the amorphous Al₂O₃ from interface 2, the C face, (000-1), of 4H-SiC under Al₂O₃ (started beside O166)", "note": "In HSE06 these atoms have left their sites in the clean stack, by up to 1.6 Å: in charge 0 and −1, Al263 and O283; in charge −2, −3 and −4, O283. The energies and levels of such a charge include that rearrangement. In HSE06's charge −2, −3 and −4 the stack has rebonded well beyond the defect, and an atom over 5 Å away has moved by over 1 Å. Its energy and levels include that rearrangement. A cell of twice the area moves HSE06's energy of charge −3 by +0.47 eV and −4 by +0.68 eV, so the values aren't converged to better than that.", "HSE06": -0.4, "HISS": -0.16, "TASK": -0.78, "r²SCAN": -0.76}, {"member": "in charge +2, 1.1 Å into the 4H-SiC from interface 2, the C face, (000-1), of 4H-SiC under Al₂O₃; in charge 0, 0.5 Å into the amorphous Al₂O₃ from interface 2, the C face, (000-1), of 4H-SiC under Al₂O₃ (started beside C7)", "note": "In HSE06 these atoms have left their sites in the clean stack, by up to 2.6 Å: in charge 0 and −1, O170; in charge −2, −3 and −4, O170 and O171. The energies and levels of such a charge include that rearrangement. In HSE06's charge +2, +1 and −4 the stack has rebonded well beyond the defect, and an atom over 5 Å away has moved by over 1 Å. Its energy and levels include that rearrangement. In HSE06's charge −4 the added atom has pushed one of the stack's own over 2 Å away. The place given is the added atom's, and the trap may lie several Å from it. A cell of twice the area moves HSE06's energy of charge −2 by -0.18 eV and −4 by -0.22 eV, so the values aren't converged to better than that. In a cell of twice the area, charge −1, −2 and −3 relaxed to other bonds, which is part of its change there.", "HSE06": 0.86, "HISS": 1.13, "TASK": 0.47, "r²SCAN": 0.44}, {"member": "in charge +2, 2.4 Å into the 4H-SiC from interface 2, the C face, (000-1), of 4H-SiC under Al₂O₃; in charge 0, 1.7 Å into the 4H-SiC from interface 2, the C face, (000-1), of 4H-SiC under Al₂O₃ (started beside C38)", "note": "In HSE06 these atoms have left their sites in the clean stack, by up to 2.0 Å: in charge +2 and +1, O170 and Al183; in charge 0, −1 and −2, O170 and O259. The energies and levels of such a charge include that rearrangement. In charge +1 the atoms ended in different forms in HSE06 and r²SCAN, so part of their difference is one of structure. In HSE06's charge +2, +1, 0, −1 and −2 the stack has rebonded well beyond the defect, and an atom over 5 Å away has moved by over 1 Å. Its energy and levels include that rearrangement. In HSE06's charge +2, +1, 0, −1 and −2 the added atom has pushed one of the stack's own over 2 Å away. The place given is the added atom's, and the trap may lie several Å from it. A cell of twice the area moves HSE06's energy of charge +2 by +0.39 eV and +1 by +0.26 eV, so the values aren't converged to better than that. In HSE06's charge 0, −1 and −2 the atoms that have moved or rebonded reach nearly or right across the cell, so that form may need its own periodic images. ", "HSE06": 1.11, "HISS": 1.33, "TASK": 1.11, "r²SCAN": 0.75}], "agreement": {"margin": 0.05, "HISS against HSE06": {"on_each_member's_sign": {"agree": 5, "disagree": 0}, "on_each_pair's_order": {"agree": 9, "disagree": 0, "too_close_to_tell": 1}, "mean_difference": 0.276, "mean_absolute_difference_as_percent_of_the_mean_size": 29.2, "mean_absolute_difference_in_changes_between_members_as_percent_of_their_mean_size": 7.4}, "TASK against HSE06": {"on_each_member's_sign": {"agree": 5, "disagree": 0}, "on_each_pair's_order": {"agree": 8, "disagree": 1, "too_close_to_tell": 1}, "mean_difference": -0.392, "mean_absolute_difference_as_percent_of_the_mean_size": 41.4, "mean_absolute_difference_in_changes_between_members_as_percent_of_their_mean_size": 37.7}, "r²SCAN against HSE06": {"on_each_member's_sign": {"agree": 5, "disagree": 0}, "on_each_pair's_order": {"agree": 9, "disagree": 0, "too_close_to_tell": 1}, "mean_difference": -0.424, "mean_absolute_difference_as_percent_of_the_mean_size": 44.8}}}, {"quantity": "the formation energy of charge 0, in eV, with atoms exchanged with their elements"}, {"quantity": "the level 0/−1, in eV over the valence edge of 4H-SiC", "methods_and_checks": ["Plane-wave PAW DFT, with waves that fade out about a cutoff of 510 eV and end at 561, the one k-point (¼, ¼, ¼) and 0.01 eV of Gaussian smearing. The meta-GGA r²SCAN and the screened hybrid HSE06 each relaxed all the atoms, at a fixed lattice. Each cell is a periodic stack of 200 to 350 atoms or so, and a charge's images are corrected for in a model of layered dielectrics. Each charge has the lowest form that a search found near that site with the charge kept at the defect. Where a level lies outside the stack's gap, one of its charges is only metastable, and may lie several eV over a form that gives its carrier to the bands. A layer's band edges are calculated apart, in the same functional on a k-mesh, and lined up by the potential at its inner atoms. They are the bulk material's, and lack a thin layer's confinement, though a monolayer's are those of the lone sheet. A crystal's have r²SCAN's shift from spin–orbit coupling, which nothing else has, and a glass's lie in the tails of its bands. Against 10 measured levels of dangling bonds at Si and SiC under SiO₂, HSE06 was 0.58 eV off on average (28% of the gap). That failed our check, as it did no better between like cases than predicting no change. On Si its +1/0 levels were on average 0.31 eV too low (28%), and its 0/−1 levels 0.13 eV too high (12%). On SiC those of a C adatom over a second-layer C, which may not be the measured centre, were 2.01 eV too high (62%). On the hollow site, which was tried afterwards, its +1/0 level was 0.43 eV too low (13%), and its 0/−1 level 0.92 eV too high (28%). Against 46 measured levels of main-group defects in bulk crystals, placed in the middle of such stacks' channels, HSE06 gave a value for 43, and was 0.13 eV off on average (7% of the gap). That missed our marks, but beat predicting no change between like cases. Against 24 measured levels of transition metals placed likewise, HSE06 was 0.18 eV off on average (13% of the gap). That passed our check. Against 9 measured levels in insulators, which are less surely assigned, HSE06 gave a value for 7, and was 0.54 eV off on average (8% of the insulator's calculated gap), mostly too low. That missed our marks, but beat predicting no change between like cases. Against 36 measured valence offsets at insulators, HSE06 was 0.73 eV off on average (36% of their size), mostly too low. That missed our marks, but beat predicting no change between like cases. HSE06's isotropic hyperfine couplings were a median of 22% from 9 measured ones. That missed our marks, but beat predicting no change between like cases. On Al₂O₃ on 4H-SiC(0001): The disorder of so small a cell leaves a built-in field of about 0.9 V/nm in the film, in HSE06, which shifts its levels with depth."], "members": [{"member": "in charge 0, 4.4 Å into the amorphous Al₂O₃ from interface 2, the C face, (000-1), of 4H-SiC under Al₂O₃; in charge −1, 4.4 Å into the amorphous Al₂O₃ from interface 2, the C face, (000-1), of 4H-SiC under Al₂O₃ (started beside O206)", "note": "In HSE06 these atoms have left their sites in the clean stack, by up to 2.2 Å: in charge +2 and +1, Al243; in charge 0, −1 and −2, O220. The energies and levels of such a charge include that rearrangement. In charge +1 and −2 the atoms ended in different forms in HSE06 and r²SCAN, so part of their difference is one of structure. In HSE06's charge +2 and +1 the stack has rebonded well beyond the defect, and an atom over 5 Å away has moved by over 1 Å. Its energy and levels include that rearrangement. In HSE06's charge −2 the added atom has pushed one of the stack's own over 2 Å away. The place given is the added atom's, and the trap may lie several Å from it. A cell of twice the area moves HSE06's energy of charge +1 by +0.42 eV, so the values aren't converged to better than that. ", "HSE06": 1.85, "HISS": 2.15, "TASK": 1.34, "r²SCAN": 1.29}, {"member": "in charge 0, 4.0 Å into the amorphous Al₂O₃ from interface 2, the C face, (000-1), of 4H-SiC under Al₂O₃; in charge −1, 2.9 Å into the amorphous Al₂O₃ from interface 2, the C face, (000-1), of 4H-SiC under Al₂O₃ (started beside O250)", "note": "In HSE06 these two charges are never the lowest together. In HSE06 these atoms have left their sites in the clean stack, by up to 2.0 Å: in charge 0, O227; in charge −1, −2, −3 and −4, O174. The energies and levels of such a charge include that rearrangement. In HSE06's charge 0 and −4 the stack has rebonded well beyond the defect, and an atom over 5 Å away has moved by over 1 Å. Its energy and levels include that rearrangement. In HSE06's charge −4 the added atom has pushed one of the stack's own over 2 Å away. The place given is the added atom's, and the trap may lie several Å from it. A cell of twice the area moves HSE06's energy of charge +2 by +0.27 eV, +1 by +0.19 eV, −1 by -0.16 eV and −2 by -0.16 eV, so the values aren't converged to better than that. ", "HSE06": 3.1, "HISS": 3.32, "TASK": 3.25, "r²SCAN": 2.57}, {"member": "in charge 0, 1.7 Å into the amorphous Al₂O₃ from interface 2, the C face, (000-1), of 4H-SiC under Al₂O₃; in charge −1, 1.8 Å into the amorphous Al₂O₃ from interface 2, the C face, (000-1), of 4H-SiC under Al₂O₃ (started beside O178)", "note": "In HSE06 these atoms have left their sites in the clean stack, by up to 2.6 Å: in charge 0, O171 and O174; in charge −1 and −2, O166, O167, O171 and Al263; in charge −3, O166, O171, O174, Al228, O241 and Al263; in charge −4, O166, O171, Al228, O241 and Al263. The energies and levels of such a charge include that rearrangement. In charge −4 the atoms ended in different forms in HSE06 and r²SCAN, so part of their difference is one of structure. In HSE06's charge −1, −2, −3 and −4 the stack has rebonded well beyond the defect, and an atom over 5 Å away has moved by over 1 Å. Its energy and levels include that rearrangement. In HSE06's charge −1, −2, −3 and −4 one of the interface's own C–O bonds has broken (C1–O166), which takes up to two electrons. A level that breaks it may be the stack's own, and not the defect's. In HSE06's charge −1 and −2 one of the interface's own C–O bonds has broken (C2–O167), which takes up to two electrons. A level that breaks it may be the stack's own, and not the defect's. In HSE06's charge −1, −2, −3 and −4 the added atom has pushed one of the stack's own over 2 Å away. The place given is the added atom's, and the trap may lie several Å from it. A cell of twice the area moves HSE06's energy of charge 0 by +0.17 eV, −3 by -0.52 eV and −4 by -0.23 eV, so the values aren't converged to better than that. In a cell of twice the area, charge −4 relaxed to other bonds, which is part of its change there. In HSE06's charge −1 and −2 the atoms that have moved or rebonded reach nearly or right across the cell, so that form may need its own periodic images. ", "HSE06": 0.04}, {"member": "in charge 0, 0.6 Å into the amorphous Al₂O₃ from interface 2, the C face, (000-1), of 4H-SiC under Al₂O₃; in charge −1, 0.7 Å into the amorphous Al₂O₃ from interface 2, the C face, (000-1), of 4H-SiC under Al₂O₃ (started beside O166)", "note": "In HSE06 these two charges are never the lowest together. In HSE06 these atoms have left their sites in the clean stack, by up to 1.6 Å: in charge 0 and −1, Al263 and O283; in charge −2, −3 and −4, O283. The energies and levels of such a charge include that rearrangement. In HSE06's charge −2, −3 and −4 the stack has rebonded well beyond the defect, and an atom over 5 Å away has moved by over 1 Å. Its energy and levels include that rearrangement. A cell of twice the area moves HSE06's energy of charge −3 by +0.47 eV and −4 by +0.68 eV, so the values aren't converged to better than that.", "HSE06": 3.0, "HISS": 3.26, "TASK": 2.7}, {"member": "in charge 0, 1.7 Å into the 4H-SiC from interface 2, the C face, (000-1), of 4H-SiC under Al₂O₃; in charge −1, 1.8 Å into the 4H-SiC from interface 2, the C face, (000-1), of 4H-SiC under Al₂O₃ (started beside C38)", "note": "In HSE06 these atoms have left their sites in the clean stack, by up to 2.0 Å: in charge +2 and +1, O170 and Al183; in charge 0, −1 and −2, O170 and O259. The energies and levels of such a charge include that rearrangement. In charge +1 the atoms ended in different forms in HSE06 and r²SCAN, so part of their difference is one of structure. In HSE06's charge +2, +1, 0, −1 and −2 the stack has rebonded well beyond the defect, and an atom over 5 Å away has moved by over 1 Å. Its energy and levels include that rearrangement. In HSE06's charge +2, +1, 0, −1 and −2 the added atom has pushed one of the stack's own over 2 Å away. The place given is the added atom's, and the trap may lie several Å from it. A cell of twice the area moves HSE06's energy of charge +2 by +0.39 eV and +1 by +0.26 eV, so the values aren't converged to better than that. In HSE06's charge 0, −1 and −2 the atoms that have moved or rebonded reach nearly or right across the cell, so that form may need its own periodic images. ", "HSE06": 1.66, "HISS": 1.88, "TASK": 1.43, "r²SCAN": 1.28}, {"member": "in charge 0, 5.4 Å into the 4H-SiC from interface 2, the C face, (000-1), of 4H-SiC under Al₂O₃; in charge −1, 5.9 Å into the 4H-SiC from interface 1, the Si face, (0001), of 4H-SiC under Al₂O₃ (started beside C69)", "note": "In HSE06's charge −2 the added atom has displaced one of the stack's own, which leaves C69 as the interstitial. ", "HSE06": 2.62, "HISS": 3.15, "TASK": 2.29, "r²SCAN": 2.24}]}, {"quantity": "the formation energy of charge −1, in eV, with atoms exchanged with their elements and the Fermi level at the valence edge of 4H-SiC"}, {"quantity": "the level +1/0, in eV over the valence edge of 4H-SiC", "methods_and_checks": ["Plane-wave PAW DFT, with waves that fade out about a cutoff of 510 eV and end at 561, the one k-point (¼, ¼, ¼) and 0.01 eV of Gaussian smearing. The meta-GGA r²SCAN and the screened hybrid HSE06 each relaxed all the atoms, at a fixed lattice. Each cell is a periodic stack of 200 to 350 atoms or so, and a charge's images are corrected for in a model of layered dielectrics. Each charge has the lowest form that a search found near that site with the charge kept at the defect. Where a level lies outside the stack's gap, one of its charges is only metastable, and may lie several eV over a form that gives its carrier to the bands. A layer's band edges are calculated apart, in the same functional on a k-mesh, and lined up by the potential at its inner atoms. They are the bulk material's, and lack a thin layer's confinement, though a monolayer's are those of the lone sheet. A crystal's have r²SCAN's shift from spin–orbit coupling, which nothing else has, and a glass's lie in the tails of its bands. Against 10 measured levels of dangling bonds at Si and SiC under SiO₂, HSE06 was 0.58 eV off on average (28% of the gap). That failed our check, as it did no better between like cases than predicting no change. On Si its +1/0 levels were on average 0.31 eV too low (28%), and its 0/−1 levels 0.13 eV too high (12%). On SiC those of a C adatom over a second-layer C, which may not be the measured centre, were 2.01 eV too high (62%). On the hollow site, which was tried afterwards, its +1/0 level was 0.43 eV too low (13%), and its 0/−1 level 0.92 eV too high (28%). Against 46 measured levels of main-group defects in bulk crystals, placed in the middle of such stacks' channels, HSE06 gave a value for 43, and was 0.13 eV off on average (7% of the gap). That missed our marks, but beat predicting no change between like cases. Against 24 measured levels of transition metals placed likewise, HSE06 was 0.18 eV off on average (13% of the gap). That passed our check. Against 9 measured levels in insulators, which are less surely assigned, HSE06 gave a value for 7, and was 0.54 eV off on average (8% of the insulator's calculated gap), mostly too low. That missed our marks, but beat predicting no change between like cases. Against 36 measured valence offsets at insulators, HSE06 was 0.73 eV off on average (36% of their size), mostly too low. That missed our marks, but beat predicting no change between like cases. HSE06's isotropic hyperfine couplings were a median of 22% from 9 measured ones. That missed our marks, but beat predicting no change between like cases. On Al₂O₃ on 4H-SiC(0001): The disorder of so small a cell leaves a built-in field of about 0.9 V/nm in the film, in HSE06, which shifts its levels with depth."], "members": [{"member": "in charge +1, 4.8 Å into the amorphous Al₂O₃ from interface 2, the C face, (000-1), of 4H-SiC under Al₂O₃; in charge 0, 4.0 Å into the amorphous Al₂O₃ from interface 2, the C face, (000-1), of 4H-SiC under Al₂O₃ (started beside O250)", "note": "In HSE06 these two charges are never the lowest together. In HSE06 these atoms have left their sites in the clean stack, by up to 2.0 Å: in charge 0, O227; in charge −1, −2, −3 and −4, O174. The energies and levels of such a charge include that rearrangement. In HSE06's charge 0 and −4 the stack has rebonded well beyond the defect, and an atom over 5 Å away has moved by over 1 Å. Its energy and levels include that rearrangement. In HSE06's charge −4 the added atom has pushed one of the stack's own over 2 Å away. The place given is the added atom's, and the trap may lie several Å from it. A cell of twice the area moves HSE06's energy of charge +2 by +0.27 eV, +1 by +0.19 eV, −1 by -0.16 eV and −2 by -0.16 eV, so the values aren't converged to better than that. ", "HSE06": 0.61, "HISS": 0.94, "r²SCAN": 0.11}, {"member": "in charge +1, 3.8 Å into the amorphous Al₂O₃ from interface 2, the C face, (000-1), of 4H-SiC under Al₂O₃; in charge 0, 4.4 Å into the amorphous Al₂O₃ from interface 2, the C face, (000-1), of 4H-SiC under Al₂O₃ (started beside O206)", "note": "In HSE06 these two charges are never the lowest together. In HSE06 these atoms have left their sites in the clean stack, by up to 2.2 Å: in charge +2 and +1, Al243; in charge 0, −1 and −2, O220. The energies and levels of such a charge include that rearrangement. In charge +1 and −2 the atoms ended in different forms in HSE06 and r²SCAN, so part of their difference is one of structure. In HSE06's charge +2 and +1 the stack has rebonded well beyond the defect, and an atom over 5 Å away has moved by over 1 Å. Its energy and levels include that rearrangement. In HSE06's charge −2 the added atom has pushed one of the stack's own over 2 Å away. The place given is the added atom's, and the trap may lie several Å from it. A cell of twice the area moves HSE06's energy of charge +1 by +0.42 eV, so the values aren't converged to better than that. "}, {"member": "in charge +1, 0.3 Å into the amorphous Al₂O₃ from interface 2, the C face, (000-1), of 4H-SiC under Al₂O₃; in charge 0, 0.6 Å into the amorphous Al₂O₃ from interface 2, the C face, (000-1), of 4H-SiC under Al₂O₃ (started beside O166)", "note": "In HSE06 these two charges are never the lowest together. In HSE06 these atoms have left their sites in the clean stack, by up to 1.6 Å: in charge 0 and −1, Al263 and O283; in charge −2, −3 and −4, O283. The energies and levels of such a charge include that rearrangement. In HSE06's charge −2, −3 and −4 the stack has rebonded well beyond the defect, and an atom over 5 Å away has moved by over 1 Å. Its energy and levels include that rearrangement. A cell of twice the area moves HSE06's energy of charge −3 by +0.47 eV and −4 by +0.68 eV, so the values aren't converged to better than that.", "HSE06": -1.59, "HISS": -1.27, "TASK": -2.07, "r²SCAN": -1.86}, {"member": "in charge +1, 1.0 Å into the 4H-SiC from interface 2, the C face, (000-1), of 4H-SiC under Al₂O₃; in charge 0, 0.5 Å into the amorphous Al₂O₃ from interface 2, the C face, (000-1), of 4H-SiC under Al₂O₃ (started beside C7)", "note": "In HSE06 these two charges are never the lowest together. In HSE06 these atoms have left their sites in the clean stack, by up to 2.6 Å: in charge 0 and −1, O170; in charge −2, −3 and −4, O170 and O171. The energies and levels of such a charge include that rearrangement. In HSE06's charge +2, +1 and −4 the stack has rebonded well beyond the defect, and an atom over 5 Å away has moved by over 1 Å. Its energy and levels include that rearrangement. In HSE06's charge −4 the added atom has pushed one of the stack's own over 2 Å away. The place given is the added atom's, and the trap may lie several Å from it. A cell of twice the area moves HSE06's energy of charge −2 by -0.18 eV and −4 by -0.22 eV, so the values aren't converged to better than that. In a cell of twice the area, charge −1, −2 and −3 relaxed to other bonds, which is part of its change there.", "HSE06": 0.62, "HISS": 0.9, "TASK": 0.11}, {"member": "in charge +1, 2.2 Å into the 4H-SiC from interface 2, the C face, (000-1), of 4H-SiC under Al₂O₃; in charge 0, 1.7 Å into the 4H-SiC from interface 2, the C face, (000-1), of 4H-SiC under Al₂O₃ (started beside C38)", "note": "In HSE06 these two charges are never the lowest together. In HSE06 these atoms have left their sites in the clean stack, by up to 2.0 Å: in charge +2 and +1, O170 and Al183; in charge 0, −1 and −2, O170 and O259. The energies and levels of such a charge include that rearrangement. In charge +1 the atoms ended in different forms in HSE06 and r²SCAN, so part of their difference is one of structure. In HSE06's charge +2, +1, 0, −1 and −2 the stack has rebonded well beyond the defect, and an atom over 5 Å away has moved by over 1 Å. Its energy and levels include that rearrangement. In HSE06's charge +2, +1, 0, −1 and −2 the added atom has pushed one of the stack's own over 2 Å away. The place given is the added atom's, and the trap may lie several Å from it. A cell of twice the area moves HSE06's energy of charge +2 by +0.39 eV and +1 by +0.26 eV, so the values aren't converged to better than that. In HSE06's charge 0, −1 and −2 the atoms that have moved or rebonded reach nearly or right across the cell, so that form may need its own periodic images. ", "HSE06": 0.85, "HISS": 1.06, "TASK": 1.13, "r²SCAN": 0.28}, {"member": "in charge +1, 5.4 Å into the 4H-SiC from interface 2, the C face, (000-1), of 4H-SiC under Al₂O₃; in charge 0, 5.4 Å into the 4H-SiC from interface 2, the C face, (000-1), of 4H-SiC under Al₂O₃ (started beside C69)", "note": "In HSE06's charge −2 the added atom has displaced one of the stack's own, which leaves C69 as the interstitial. ", "HSE06": 1.58, "HISS": 1.77, "r²SCAN": 1.19}]}, {"quantity": "the level −1/−2, in eV over the valence edge of 4H-SiC", "methods_and_checks": ["Plane-wave PAW DFT, with waves that fade out about a cutoff of 510 eV and end at 561, the one k-point (¼, ¼, ¼) and 0.01 eV of Gaussian smearing. The meta-GGA r²SCAN and the screened hybrid HSE06 each relaxed all the atoms, at a fixed lattice. Each cell is a periodic stack of 200 to 350 atoms or so, and a charge's images are corrected for in a model of layered dielectrics. Each charge has the lowest form that a search found near that site with the charge kept at the defect. Where a level lies outside the stack's gap, one of its charges is only metastable, and may lie several eV over a form that gives its carrier to the bands. A layer's band edges are calculated apart, in the same functional on a k-mesh, and lined up by the potential at its inner atoms. They are the bulk material's, and lack a thin layer's confinement, though a monolayer's are those of the lone sheet. A crystal's have r²SCAN's shift from spin–orbit coupling, which nothing else has, and a glass's lie in the tails of its bands. Against 10 measured levels of dangling bonds at Si and SiC under SiO₂, HSE06 was 0.58 eV off on average (28% of the gap). That failed our check, as it did no better between like cases than predicting no change. On Si its +1/0 levels were on average 0.31 eV too low (28%), and its 0/−1 levels 0.13 eV too high (12%). On SiC those of a C adatom over a second-layer C, which may not be the measured centre, were 2.01 eV too high (62%). On the hollow site, which was tried afterwards, its +1/0 level was 0.43 eV too low (13%), and its 0/−1 level 0.92 eV too high (28%). Against 46 measured levels of main-group defects in bulk crystals, placed in the middle of such stacks' channels, HSE06 gave a value for 43, and was 0.13 eV off on average (7% of the gap). That missed our marks, but beat predicting no change between like cases. Against 24 measured levels of transition metals placed likewise, HSE06 was 0.18 eV off on average (13% of the gap). That passed our check. Against 9 measured levels in insulators, which are less surely assigned, HSE06 gave a value for 7, and was 0.54 eV off on average (8% of the insulator's calculated gap), mostly too low. That missed our marks, but beat predicting no change between like cases. Against 36 measured valence offsets at insulators, HSE06 was 0.73 eV off on average (36% of their size), mostly too low. That missed our marks, but beat predicting no change between like cases. HSE06's isotropic hyperfine couplings were a median of 22% from 9 measured ones. That missed our marks, but beat predicting no change between like cases. On Al₂O₃ on 4H-SiC(0001): The disorder of so small a cell leaves a built-in field of about 0.9 V/nm in the film, in HSE06, which shifts its levels with depth."], "members": [{"member": "in charge −1, 4.4 Å into the amorphous Al₂O₃ from interface 2, the C face, (000-1), of 4H-SiC under Al₂O₃; in charge −2, 4.3 Å into the amorphous Al₂O₃ from interface 2, the C face, (000-1), of 4H-SiC under Al₂O₃ (started beside O206)", "note": "In HSE06 these atoms have left their sites in the clean stack, by up to 2.2 Å: in charge +2 and +1, Al243; in charge 0, −1 and −2, O220. The energies and levels of such a charge include that rearrangement. In charge +1 and −2 the atoms ended in different forms in HSE06 and r²SCAN, so part of their difference is one of structure. In HSE06's charge +2 and +1 the stack has rebonded well beyond the defect, and an atom over 5 Å away has moved by over 1 Å. Its energy and levels include that rearrangement. In HSE06's charge −2 the added atom has pushed one of the stack's own over 2 Å away. The place given is the added atom's, and the trap may lie several Å from it. A cell of twice the area moves HSE06's energy of charge +1 by +0.42 eV, so the values aren't converged to better than that. ", "HSE06": 2.39, "HISS": 2.84}, {"member": "in charge −1, 2.9 Å into the amorphous Al₂O₃ from interface 2, the C face, (000-1), of 4H-SiC under Al₂O₃; in charge −2, 3.4 Å into the amorphous Al₂O₃ from interface 2, the C face, (000-1), of 4H-SiC under Al₂O₃ (started beside O250)", "note": "In HSE06 these two charges are never the lowest together. In HSE06 these atoms have left their sites in the clean stack, by up to 2.0 Å: in charge 0, O227; in charge −1, −2, −3 and −4, O174. The energies and levels of such a charge include that rearrangement. In HSE06's charge 0 and −4 the stack has rebonded well beyond the defect, and an atom over 5 Å away has moved by over 1 Å. Its energy and levels include that rearrangement. In HSE06's charge −4 the added atom has pushed one of the stack's own over 2 Å away. The place given is the added atom's, and the trap may lie several Å from it. A cell of twice the area moves HSE06's energy of charge +2 by +0.27 eV, +1 by +0.19 eV, −1 by -0.16 eV and −2 by -0.16 eV, so the values aren't converged to better than that. "}, {"member": "in charge −1, 1.8 Å into the amorphous Al₂O₃ from interface 2, the C face, (000-1), of 4H-SiC under Al₂O₃; in charge −2, 1.9 Å into the amorphous Al₂O₃ from interface 2, the C face, (000-1), of 4H-SiC under Al₂O₃ (started beside O178)", "note": "In HSE06 these atoms have left their sites in the clean stack, by up to 2.6 Å: in charge 0, O171 and O174; in charge −1 and −2, O166, O167, O171 and Al263; in charge −3, O166, O171, O174, Al228, O241 and Al263; in charge −4, O166, O171, Al228, O241 and Al263. The energies and levels of such a charge include that rearrangement. In charge −4 the atoms ended in different forms in HSE06 and r²SCAN, so part of their difference is one of structure. In HSE06's charge −1, −2, −3 and −4 the stack has rebonded well beyond the defect, and an atom over 5 Å away has moved by over 1 Å. Its energy and levels include that rearrangement. In HSE06's charge −1, −2, −3 and −4 one of the interface's own C–O bonds has broken (C1–O166), which takes up to two electrons. A level that breaks it may be the stack's own, and not the defect's. In HSE06's charge −1 and −2 one of the interface's own C–O bonds has broken (C2–O167), which takes up to two electrons. A level that breaks it may be the stack's own, and not the defect's. In HSE06's charge −1, −2, −3 and −4 the added atom has pushed one of the stack's own over 2 Å away. The place given is the added atom's, and the trap may lie several Å from it. A cell of twice the area moves HSE06's energy of charge 0 by +0.17 eV, −3 by -0.52 eV and −4 by -0.23 eV, so the values aren't converged to better than that. In a cell of twice the area, charge −4 relaxed to other bonds, which is part of its change there. In HSE06's charge −1 and −2 the atoms that have moved or rebonded reach nearly or right across the cell, so that form may need its own periodic images. ", "HSE06": 1.88}, {"member": "in charge −1, 0.7 Å into the amorphous Al₂O₃ from interface 2, the C face, (000-1), of 4H-SiC under Al₂O₃; in charge −2, 0.3 Å into the amorphous Al₂O₃ from interface 2, the C face, (000-1), of 4H-SiC under Al₂O₃ (started beside O166)", "note": "In HSE06 these two charges are never the lowest together. In HSE06 these atoms have left their sites in the clean stack, by up to 1.6 Å: in charge 0 and −1, Al263 and O283; in charge −2, −3 and −4, O283. The energies and levels of such a charge include that rearrangement. In HSE06's charge −2, −3 and −4 the stack has rebonded well beyond the defect, and an atom over 5 Å away has moved by over 1 Å. Its energy and levels include that rearrangement. A cell of twice the area moves HSE06's energy of charge −3 by +0.47 eV and −4 by +0.68 eV, so the values aren't converged to better than that.", "HSE06": 1.28, "HISS": 1.7, "TASK": 0.86, "r²SCAN": 0.8}, {"member": "in charge −1, 1.8 Å into the 4H-SiC from interface 2, the C face, (000-1), of 4H-SiC under Al₂O₃; in charge −2, 1.8 Å into the 4H-SiC from interface 2, the C face, (000-1), of 4H-SiC under Al₂O₃ (started beside C38)", "note": "In HSE06 these atoms have left their sites in the clean stack, by up to 2.0 Å: in charge +2 and +1, O170 and Al183; in charge 0, −1 and −2, O170 and O259. The energies and levels of such a charge include that rearrangement. In charge +1 the atoms ended in different forms in HSE06 and r²SCAN, so part of their difference is one of structure. In HSE06's charge +2, +1, 0, −1 and −2 the stack has rebonded well beyond the defect, and an atom over 5 Å away has moved by over 1 Å. Its energy and levels include that rearrangement. In HSE06's charge +2, +1, 0, −1 and −2 the added atom has pushed one of the stack's own over 2 Å away. The place given is the added atom's, and the trap may lie several Å from it. A cell of twice the area moves HSE06's energy of charge +2 by +0.39 eV and +1 by +0.26 eV, so the values aren't converged to better than that. In HSE06's charge 0, −1 and −2 the atoms that have moved or rebonded reach nearly or right across the cell, so that form may need its own periodic images. ", "HSE06": 2.67, "HISS": 3.16}, {"member": "in charge −1, 5.9 Å into the 4H-SiC from interface 1, the Si face, (0001), of 4H-SiC under Al₂O₃; in charge −2, 4.1 Å into the 4H-SiC from interface 2, the C face, (000-1), of 4H-SiC under Al₂O₃ (started beside C69)", "note": "In HSE06's charge −2 the added atom has displaced one of the stack's own, which leaves C69 as the interstitial. ", "HSE06": 2.65, "HISS": 3.04, "r²SCAN": 2.29}]}, {"quantity": "the formation energy of charge −2, in eV, with atoms exchanged with their elements and the Fermi level at the valence edge of 4H-SiC"}, {"quantity": "the level −2/−3, in eV over the valence edge of 4H-SiC", "methods_and_checks": ["Plane-wave PAW DFT, with waves that fade out about a cutoff of 510 eV and end at 561, the one k-point (¼, ¼, ¼) and 0.01 eV of Gaussian smearing. The meta-GGA r²SCAN and the screened hybrid HSE06 each relaxed all the atoms, at a fixed lattice. Each cell is a periodic stack of 200 to 350 atoms or so, and a charge's images are corrected for in a model of layered dielectrics. Each charge has the lowest form that a search found near that site with the charge kept at the defect. Where a level lies outside the stack's gap, one of its charges is only metastable, and may lie several eV over a form that gives its carrier to the bands. A layer's band edges are calculated apart, in the same functional on a k-mesh, and lined up by the potential at its inner atoms. They are the bulk material's, and lack a thin layer's confinement, though a monolayer's are those of the lone sheet. A crystal's have r²SCAN's shift from spin–orbit coupling, which nothing else has, and a glass's lie in the tails of its bands. Against 10 measured levels of dangling bonds at Si and SiC under SiO₂, HSE06 was 0.58 eV off on average (28% of the gap). That failed our check, as it did no better between like cases than predicting no change. On Si its +1/0 levels were on average 0.31 eV too low (28%), and its 0/−1 levels 0.13 eV too high (12%). On SiC those of a C adatom over a second-layer C, which may not be the measured centre, were 2.01 eV too high (62%). On the hollow site, which was tried afterwards, its +1/0 level was 0.43 eV too low (13%), and its 0/−1 level 0.92 eV too high (28%). Against 46 measured levels of main-group defects in bulk crystals, placed in the middle of such stacks' channels, HSE06 gave a value for 43, and was 0.13 eV off on average (7% of the gap). That missed our marks, but beat predicting no change between like cases. Against 24 measured levels of transition metals placed likewise, HSE06 was 0.18 eV off on average (13% of the gap). That passed our check. Against 9 measured levels in insulators, which are less surely assigned, HSE06 gave a value for 7, and was 0.54 eV off on average (8% of the insulator's calculated gap), mostly too low. That missed our marks, but beat predicting no change between like cases. Against 36 measured valence offsets at insulators, HSE06 was 0.73 eV off on average (36% of their size), mostly too low. That missed our marks, but beat predicting no change between like cases. HSE06's isotropic hyperfine couplings were a median of 22% from 9 measured ones. That missed our marks, but beat predicting no change between like cases. On Al₂O₃ on 4H-SiC(0001): The disorder of so small a cell leaves a built-in field of about 0.9 V/nm in the film, in HSE06, which shifts its levels with depth."], "members": [{"member": "in charge −2, 3.4 Å into the amorphous Al₂O₃ from interface 2, the C face, (000-1), of 4H-SiC under Al₂O₃; in charge −3, 3.0 Å into the amorphous Al₂O₃ from interface 2, the C face, (000-1), of 4H-SiC under Al₂O₃ (started beside O250)", "note": "In HSE06 these two charges are never the lowest together. In HSE06 these atoms have left their sites in the clean stack, by up to 2.0 Å: in charge 0, O227; in charge −1, −2, −3 and −4, O174. The energies and levels of such a charge include that rearrangement. In HSE06's charge 0 and −4 the stack has rebonded well beyond the defect, and an atom over 5 Å away has moved by over 1 Å. Its energy and levels include that rearrangement. In HSE06's charge −4 the added atom has pushed one of the stack's own over 2 Å away. The place given is the added atom's, and the trap may lie several Å from it. A cell of twice the area moves HSE06's energy of charge +2 by +0.27 eV, +1 by +0.19 eV, −1 by -0.16 eV and −2 by -0.16 eV, so the values aren't converged to better than that. "}, {"member": "in charge −2, 1.9 Å into the amorphous Al₂O₃ from interface 2, the C face, (000-1), of 4H-SiC under Al₂O₃; in charge −3, 2.0 Å into the amorphous Al₂O₃ from interface 2, the C face, (000-1), of 4H-SiC under Al₂O₃ (started beside O178)", "note": "In HSE06 these two charges are never the lowest together. In HSE06 these atoms have left their sites in the clean stack, by up to 2.6 Å: in charge 0, O171 and O174; in charge −1 and −2, O166, O167, O171 and Al263; in charge −3, O166, O171, O174, Al228, O241 and Al263; in charge −4, O166, O171, Al228, O241 and Al263. The energies and levels of such a charge include that rearrangement. In charge −4 the atoms ended in different forms in HSE06 and r²SCAN, so part of their difference is one of structure. In HSE06's charge −1, −2, −3 and −4 the stack has rebonded well beyond the defect, and an atom over 5 Å away has moved by over 1 Å. Its energy and levels include that rearrangement. In HSE06's charge −1, −2, −3 and −4 one of the interface's own C–O bonds has broken (C1–O166), which takes up to two electrons. A level that breaks it may be the stack's own, and not the defect's. In HSE06's charge −1 and −2 one of the interface's own C–O bonds has broken (C2–O167), which takes up to two electrons. A level that breaks it may be the stack's own, and not the defect's. In HSE06's charge −1, −2, −3 and −4 the added atom has pushed one of the stack's own over 2 Å away. The place given is the added atom's, and the trap may lie several Å from it. A cell of twice the area moves HSE06's energy of charge 0 by +0.17 eV, −3 by -0.52 eV and −4 by -0.23 eV, so the values aren't converged to better than that. In a cell of twice the area, charge −4 relaxed to other bonds, which is part of its change there. In HSE06's charge −1 and −2 the atoms that have moved or rebonded reach nearly or right across the cell, so that form may need its own periodic images. "}, {"member": "in charge −2, 0.3 Å into the amorphous Al₂O₃ from interface 2, the C face, (000-1), of 4H-SiC under Al₂O₃; in charge −3, 0.3 Å into the amorphous Al₂O₃ from interface 2, the C face, (000-1), of 4H-SiC under Al₂O₃ (started beside O166)", "note": "In HSE06 these two charges are never the lowest together. In HSE06 these atoms have left their sites in the clean stack, by up to 1.6 Å: in charge 0 and −1, Al263 and O283; in charge −2, −3 and −4, O283. The energies and levels of such a charge include that rearrangement. In HSE06's charge −2, −3 and −4 the stack has rebonded well beyond the defect, and an atom over 5 Å away has moved by over 1 Å. Its energy and levels include that rearrangement. A cell of twice the area moves HSE06's energy of charge −3 by +0.47 eV and −4 by +0.68 eV, so the values aren't converged to better than that.", "HSE06": 2.45, "HISS": 2.66, "TASK": 1.65, "r²SCAN": 1.75}]}, {"quantity": "the formation energy of charge −3, in eV, with atoms exchanged with their elements and the Fermi level at the valence edge of 4H-SiC"}, {"quantity": "the level −3/−4, in eV over the valence edge of 4H-SiC", "methods_and_checks": ["Plane-wave PAW DFT, with waves that fade out about a cutoff of 510 eV and end at 561, the one k-point (¼, ¼, ¼) and 0.01 eV of Gaussian smearing. The meta-GGA r²SCAN and the screened hybrid HSE06 each relaxed all the atoms, at a fixed lattice. Each cell is a periodic stack of 200 to 350 atoms or so, and a charge's images are corrected for in a model of layered dielectrics. Each charge has the lowest form that a search found near that site with the charge kept at the defect. Where a level lies outside the stack's gap, one of its charges is only metastable, and may lie several eV over a form that gives its carrier to the bands. A layer's band edges are calculated apart, in the same functional on a k-mesh, and lined up by the potential at its inner atoms. They are the bulk material's, and lack a thin layer's confinement, though a monolayer's are those of the lone sheet. A crystal's have r²SCAN's shift from spin–orbit coupling, which nothing else has, and a glass's lie in the tails of its bands. Against 10 measured levels of dangling bonds at Si and SiC under SiO₂, HSE06 was 0.58 eV off on average (28% of the gap). That failed our check, as it did no better between like cases than predicting no change. On Si its +1/0 levels were on average 0.31 eV too low (28%), and its 0/−1 levels 0.13 eV too high (12%). On SiC those of a C adatom over a second-layer C, which may not be the measured centre, were 2.01 eV too high (62%). On the hollow site, which was tried afterwards, its +1/0 level was 0.43 eV too low (13%), and its 0/−1 level 0.92 eV too high (28%). Against 46 measured levels of main-group defects in bulk crystals, placed in the middle of such stacks' channels, HSE06 gave a value for 43, and was 0.13 eV off on average (7% of the gap). That missed our marks, but beat predicting no change between like cases. Against 24 measured levels of transition metals placed likewise, HSE06 was 0.18 eV off on average (13% of the gap). That passed our check. Against 9 measured levels in insulators, which are less surely assigned, HSE06 gave a value for 7, and was 0.54 eV off on average (8% of the insulator's calculated gap), mostly too low. That missed our marks, but beat predicting no change between like cases. Against 36 measured valence offsets at insulators, HSE06 was 0.73 eV off on average (36% of their size), mostly too low. That missed our marks, but beat predicting no change between like cases. HSE06's isotropic hyperfine couplings were a median of 22% from 9 measured ones. That missed our marks, but beat predicting no change between like cases. On Al₂O₃ on 4H-SiC(0001): The disorder of so small a cell leaves a built-in field of about 0.9 V/nm in the film, in HSE06, which shifts its levels with depth."], "members": [{"member": "in charge −3, 3.0 Å into the amorphous Al₂O₃ from interface 2, the C face, (000-1), of 4H-SiC under Al₂O₃; in charge −4, 2.9 Å into the amorphous Al₂O₃ from interface 2, the C face, (000-1), of 4H-SiC under Al₂O₃ (started beside O250)", "note": "In HSE06 these atoms have left their sites in the clean stack, by up to 2.0 Å: in charge 0, O227; in charge −1, −2, −3 and −4, O174. The energies and levels of such a charge include that rearrangement. In HSE06's charge 0 and −4 the stack has rebonded well beyond the defect, and an atom over 5 Å away has moved by over 1 Å. Its energy and levels include that rearrangement. In HSE06's charge −4 the added atom has pushed one of the stack's own over 2 Å away. The place given is the added atom's, and the trap may lie several Å from it. A cell of twice the area moves HSE06's energy of charge +2 by +0.27 eV, +1 by +0.19 eV, −1 by -0.16 eV and −2 by -0.16 eV, so the values aren't converged to better than that. ", "HSE06": 2.78, "HISS": 3.35, "TASK": 2.34, "r²SCAN": 2.48}, {"member": "in charge −3, 2.0 Å into the amorphous Al₂O₃ from interface 2, the C face, (000-1), of 4H-SiC under Al₂O₃; in charge −4, 2.0 Å into the amorphous Al₂O₃ from interface 2, the C face, (000-1), of 4H-SiC under Al₂O₃ (started beside O178)", "note": "In HSE06 these two charges are never the lowest together. In HSE06 these atoms have left their sites in the clean stack, by up to 2.6 Å: in charge 0, O171 and O174; in charge −1 and −2, O166, O167, O171 and Al263; in charge −3, O166, O171, O174, Al228, O241 and Al263; in charge −4, O166, O171, Al228, O241 and Al263. The energies and levels of such a charge include that rearrangement. In charge −4 the atoms ended in different forms in HSE06 and r²SCAN, so part of their difference is one of structure. In HSE06's charge −1, −2, −3 and −4 the stack has rebonded well beyond the defect, and an atom over 5 Å away has moved by over 1 Å. Its energy and levels include that rearrangement. In HSE06's charge −1, −2, −3 and −4 one of the interface's own C–O bonds has broken (C1–O166), which takes up to two electrons. A level that breaks it may be the stack's own, and not the defect's. In HSE06's charge −1 and −2 one of the interface's own C–O bonds has broken (C2–O167), which takes up to two electrons. A level that breaks it may be the stack's own, and not the defect's. In HSE06's charge −1, −2, −3 and −4 the added atom has pushed one of the stack's own over 2 Å away. The place given is the added atom's, and the trap may lie several Å from it. A cell of twice the area moves HSE06's energy of charge 0 by +0.17 eV, −3 by -0.52 eV and −4 by -0.23 eV, so the values aren't converged to better than that. In a cell of twice the area, charge −4 relaxed to other bonds, which is part of its change there. In HSE06's charge −1 and −2 the atoms that have moved or rebonded reach nearly or right across the cell, so that form may need its own periodic images. "}, {"member": "in charge −3, 0.3 Å into the amorphous Al₂O₃ from interface 2, the C face, (000-1), of 4H-SiC under Al₂O₃; in charge −4, 0.3 Å into the amorphous Al₂O₃ from interface 2, the C face, (000-1), of 4H-SiC under Al₂O₃ (started beside O166)", "note": "In HSE06 these two charges are never the lowest together. In HSE06 these atoms have left their sites in the clean stack, by up to 1.6 Å: in charge 0 and −1, Al263 and O283; in charge −2, −3 and −4, O283. The energies and levels of such a charge include that rearrangement. In HSE06's charge −2, −3 and −4 the stack has rebonded well beyond the defect, and an atom over 5 Å away has moved by over 1 Å. Its energy and levels include that rearrangement. A cell of twice the area moves HSE06's energy of charge −3 by +0.47 eV and −4 by +0.68 eV, so the values aren't converged to better than that.", "HSE06": 1.5, "HISS": 1.91, "TASK": 1.11, "r²SCAN": 1.15}]}, {"quantity": "the formation energy of charge −4, in eV, with atoms exchanged with their elements and the Fermi level at the valence edge of 4H-SiC"}]}